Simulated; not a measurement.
{"formula": "SnSe", "space_group": "Pnma", "property": "second-order optical susceptibility", "method": {"name": "the symmetry of the structure as r²SCAN+rVV10 relaxed it, within 0.03 Å", "program": "dft", "known_error": "It is exact for that structure, but the relaxation can lose a weak distortion, and can't find one that the starting structure's symmetry forbids."}, "notes": ["The values leave out spin–orbit coupling."], "caution": "The crystal's structure or ground state is in some doubt; see the notes after the results.", "values": {"powder_d_pm_per_V": 0.0, "largest_d_with_pump_and_harmonic_polarised_alike_pm_per_V": 0.0}, "structure": {"cell": {"a": 11.528, "b": 4.121, "c": 4.577}, "sites": [["Sn", "4c", 0.1179, 0.25, 0.1162], ["Se", "4c", 0.3536, 0.25, 0.0145]], "relaxed_in": "r²SCAN+rVV10", "starting_structure": "a calculated one from the Open Quantum Materials Database"}, "ground_state": {"method": "r²SCAN+rVV10", "program": "dft", "energy_above_hull_meV_per_atom": 0, "magnetic_order": "none"}, "notes_on_the_results": {"notes": ["It is zero, since the crystal has an inversion centre.", "The remaining notes are on the crystal's structure and ground state.", "The crystal's relaxation began in space group Pmc2_1 with 8 atoms in the primitive cell, and ended within 0.03 Å of the higher symmetry of space group Pnma.", "At its size, the gap in r²SCAN+rVV10 is typically 20 to 40% too narrow, by our tests, and can be under half the real one."]}}